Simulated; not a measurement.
{"material": "Zr₃Cu₄Si₂ on GaN(000-1)", "family": "contacts to nitride semiconductors", "design": {"semiconductor": "GaN", "face": "(000-1)", "contact": "Zr3Cu4Si2"}, "name": "Zr₃Cu₄Si₂ on GaN(000-1)", "semiconductor": "GaN", "semiconductor_face": "(000-1)", "contact": "Zr3Cu4Si2", "contact_structure": "relaxed from COD 1539121", "contact_space_group": "P-62m", "spin": "none, so any magnetic order is left out", "terminating_element": null, "segregated_element": null, "method": "Periodic cells of alternating semiconductor and contact, each with two interfaces and its own orientation of the contact, which takes the strain. The learned potential PET-MAD chose each cell's endings and arrangement. Our DFT code then relaxed all but the semiconductor's middle in r²SCAN (PAW, 480 eV). A barrier joins r²SCAN's Fermi level to the bulk's HSE06 band edges through the electrostatic potential in that middle, with spin–orbit coupling in the valence edge. It is the named face's, and the interface energy is the mean of that face's and the opposite one's. The interface energy is against the bulk semiconductor and the strained contact, whose strain energy is the learned potential's, at the chemical potentials given, which are in the middle of any range that is left free, and against the pure element for any added atoms. That with no reservoir has each cell at the potentials that favour it least, of those that the two crystals allow. A relaxation has settled once its forces are under 0.12 eV/Å and the next step promises under 0.03 eV, or once they are under 0.35 eV/Å and two steps have gained under 0.03 eV.", "check_against_measurements": {"summary": "This method failed its comparison with measurements on such contacts. Against published electron barriers of 13 contacts on GaN and AlN, it was 1.16 eV off (root mean square), though studies of n-type and p-type layers differ by more than that among themselves. Within one study, the difference between two contacts was 1.00 eV off, which is worse than the 0.42 eV of predicting none. AlGaN₂, BN, most compounds and interface energies are unchecked. That comparison came before the search was made to favour stoichiometric faces, and a rerun of most of its cases was still worse than predicting none. The calculated gaps of GaN and AlN are 3.15 and 5.61 eV, against a measured 3.43 (Liu et al., MRS Proceedings) and 6.02 (Physical Review B 82, 075208, 2010). So these values are this method's, and aren't known to be a real contact's.", "properties": {}}, "notes": ["on this polar face the barrier is rough, as the potential's slope in the semiconductor's middle is followed in a straight line to the face", "every interface is clean and at 0 K; the search lets the outer 3 to 4 Å of each crystal mix, which for a reactive metal can take up most or all of the contact, as that may be only 11 Å thick", "the search is short and can miss the lowest arrangement, and the barriers have no image lowering or band bending", "the k-mesh is shifted to leave out the zone's centre, so states at a band's very edge aren't sampled; a negative barrier means that the Fermi level lies in the band, and its size is rough", "VASP supplied the band edges' small steps from the k-mesh to the true extrema, and the spin–orbit shift", "in choosing the cells, any more or less N than a stoichiometric face has was priced at whichever end of the semiconductor's range of chemical potentials favours it least", "the search could add or remove outer atoms, so the element that meets the contact needn't be the one that usually ends this face"], "caution": "Some of these results are doubtful; see the notes after them.", "electron_barrier_eV": 1.78, "hole_barrier_eV": 1.38, "hse06_band_gap_eV": 3.15, "interface_energy_J_per_m2": -0.28, "interface_energy_with_no_reservoir_J_per_m2": 1.33, "values_are": "means over the cells", "cells_without_a_result": 0, "barrier_standard_error_eV": 0.27, "barrier_standard_error_is": "from the 0.27 eV by which such a contact's cells usually scatter", "chemical_potentials_against_the_elements_eV": {"Ga": -0.65, "N": -0.65, "Zr": -0.57, "Cu": -0.42, "Si": -0.85}, "cells": [{"contact_face": "(0001)", "contact_strains_percent": [0.7, 0.7], "area_angstrom2": 35.2, "formula": "Cu11Ga31N36Si6Zr12", "electron_barrier_eV": 1.78, "hole_barrier_eV": 1.38, "interface_energy_J_per_m2": -0.28, "rough_electron_barrier_at_the_opposite_face_eV": 1.18, "k_mesh": [6, 6, 1], "largest_force_eV_per_angstrom": 0.053, "relaxation_settled": true, "thickest_mixed_layer_angstrom": 1.6, "contact_atoms": 29, "contact_atoms_over_3.6_angstrom_from_the_semiconductors": 14, "structure_from_the_learned_potential": {"lattice_angstrom": [[6.377, 0.0, 0.0], [3.188, 5.523, 0.0], [-1.137, 1.17, 35.361]], "species": ["Cu", "Cu", "Cu", "Si", "Si", "Zr", "Zr", "Zr", "N", "N", "N", "Ga", "Ga", "N", "Ga", "N", "N", "N", "Ga", "Ga", "Ga", "Ga", "Ga", "N", "N", "N", "N", "Ga", "Ga", "Ga", "Ga", "N", "N", "N", "N", "Ga", "Ga", "Ga", "Ga", "N", "N", "N", "N", "Ga", "Ga", "Ga", "Ga", "N", "N", "N", "N", "Ga", "Ga", "Ga", "Ga", "N", "N", "N", "N", "Ga", "Ga", "Ga", "Ga", "N", "N", "N", "N", "Ga", "Ga", "Ga", "N", "N", "N", "N", "Zr", "Zr", "Zr", "N", "Si", "Si", "Cu", "Cu", "Cu", "Zr", "Zr", "Zr", "Cu", "Si", "Si", "Cu", "Cu", "Cu", "Zr", "Zr", "Zr", "Cu"], "cartesian_positions_angstrom": [[4.476, 1.451, -13.157], [5.318, 5.589, -13.153], [7.639, 4.314, -13.013], [3.7, 3.755, -12.979], [6.854, 2.053, -12.834], [9.226, 5.605, -10.945], [2.692, 1.82, -10.948], [5.25, 3.575, -10.687], [4.721, 1.43, -10.095], [3.125, 3.669, -10.029], [1.64, 0.291, -10.048], [4.754, 1.014, -8.115], [3.158, 3.674, -8.083], [4.786, 2.821, -7.436], [1.598, 0.799, -8.104], [1.606, 2.676, -7.489], [9.507, 5.53, -7.491], [3.236, -0.005, -7.452], [6.444, 3.673, -8.142], [-0.018, 0.004, -5.513], [1.595, 2.735, -5.509], [3.205, -0.001, -5.498], [4.785, 2.781, -5.486], [4.784, 0.935, -4.872], [6.391, 3.679, -4.877], [1.592, 0.9, -4.884], [3.174, 3.684, -4.884], [4.783, 0.92, -2.917], [6.377, 3.682, -2.917], [1.594, 0.92, -2.917], [3.188, 3.682, -2.917], [0.0, 0.0, -2.277], [1.594, 2.761, -2.277], [3.188, 0.0, -2.277], [4.783, 2.761, -2.277], [0.0, 0.0, -0.32], [1.594, 2.761, -0.32], [3.188, 0.0, -0.32], [4.783, 2.761, -0.32], [4.783, 0.92, 0.32], [6.377, 3.682, 0.32], [1.594, 0.92, 0.32], [3.188, 3.682, 0.32], [4.783, 0.92, 2.277], [6.377, 3.682, 2.277], [1.594, 0.92, 2.277], [3.188, 3.682, 2.277], [0.0, 0.0, 2.917], [1.594, 2.761, 2.917], [3.188, 0.0, 2.917], [4.783, 2.761, 2.917], [0.006, -0.0, 4.872], [1.596, 2.761, 4.874], [3.182, 0.002, 4.871], [4.785, 2.771, 4.867], [4.781, 0.926, 5.511], [6.375, 3.687, 5.501], [1.592, 0.918, 5.512], [3.193, 3.683, 5.502], [4.779, 0.931, 7.447], [6.436, 3.66, 7.456], [3.14, 3.65, 7.458], [1.588, 0.978, 7.476], [1.596, 2.765, 8.108], [3.18, 5.508, 8.073], [6.37, 5.519, 8.084], [4.794, 2.786, 8.097], [9.524, 5.505, 9.957], [3.199, 0.005, 9.972], [4.83, 2.809, 9.988], [4.78, 0.946, 10.62], [1.53, 0.792, 10.733], [3.366, 3.752, 10.937], [6.269, 3.805, 10.974], [1.662, 2.701, 11.552], [4.793, 4.822, 12.385], [4.701, 1.255, 12.699], [2.678, 1.196, 13.123], [8.912, 4.899, 14.282], [5.794, 3.099, 14.357], [0.966, 1.265, 14.456], [3.28, 2.683, 14.561], [6.508, 5.368, 14.654], [5.232, 1.266, 16.4], [7.596, 3.565, 16.474], [4.373, 4.472, 16.412], [2.532, 1.264, 16.507], [5.721, 3.097, 18.419], [8.91, 4.968, 18.432], [3.333, 2.649, 18.424], [6.524, 5.408, 18.425], [0.946, 1.268, 18.43], [5.169, 1.287, 20.454], [7.58, 3.546, 20.421], [4.435, 4.523, 20.374], [2.555, 1.266, 20.316]]}, "structure_relaxed_in_r2scan": {"lattice_angstrom": [[6.377, 0.0, 0.0], [3.188, 5.523, 0.0], [-1.113, 1.204, 35.391]], "species": ["Cu", "Cu", "Cu", "Si", "Si", "Zr", "Zr", "Zr", "N", "N", "N", "Ga", "Ga", "N", "Ga", "N", "N", "N", "Ga", "Ga", "Ga", "Ga", "Ga", "N", "N", "N", "N", "Ga", "Ga", "Ga", "Ga", "N", "N", "N", "N", "Ga", "Ga", "Ga", "Ga", "N", "N", "N", "N", "Ga", "Ga", "Ga", "Ga", "N", "N", "N", "N", "Ga", "Ga", "Ga", "Ga", "N", "N", "N", "N", "Ga", "Ga", "Ga", "Ga", "N", "N", "N", "N", "Ga", "Ga", "Ga", "N", "N", "N", "N", "Zr", "Zr", "Zr", "N", "Si", "Si", "Cu", "Cu", "Cu", "Zr", "Zr", "Zr", "Cu", "Si", "Si", "Cu", "Cu", "Cu", "Zr", "Zr", "Zr", "Cu"], "cartesian_positions_angstrom": [[4.465, 1.442, -13.189], [5.285, 5.584, -13.149], [7.622, 4.282, -13.05], [3.707, 3.766, -13.034], [6.841, 1.987, -12.891], [9.248, 5.586, -10.943], [2.714, 1.776, -10.952], [5.21, 3.512, -10.674], [4.746, 1.408, -10.09], [3.15, 3.649, -10.036], [1.616, 0.349, -10.036], [4.753, 1.015, -8.097], [3.163, 3.678, -8.072], [4.788, 2.824, -7.436], [1.599, 0.822, -8.093], [1.605, 2.692, -7.485], [9.512, 5.534, -7.489], [3.231, 0.002, -7.454], [6.447, 3.688, -8.196], [-0.016, 0.008, -5.51], [1.595, 2.744, -5.517], [3.206, 0.001, -5.505], [4.791, 2.787, -5.496], [4.786, 0.94, -4.869], [6.394, 3.685, -4.871], [1.593, 0.907, -4.881], [3.179, 3.69, -4.879], [4.783, 0.92, -2.917], [6.377, 3.682, -2.917], [1.594, 0.92, -2.917], [3.188, 3.682, -2.917], [0.0, 0.0, -2.277], [1.594, 2.761, -2.277], [3.188, 0.0, -2.277], [4.783, 2.761, -2.277], [0.0, 0.0, -0.32], [1.594, 2.761, -0.32], [3.188, 0.0, -0.32], [4.783, 2.761, -0.32], [4.783, 0.92, 0.32], [6.377, 3.682, 0.32], [1.594, 0.92, 0.32], [3.188, 3.682, 0.32], [4.783, 0.92, 2.277], [6.377, 3.682, 2.277], [1.594, 0.92, 2.277], [3.188, 3.682, 2.277], [0.0, 0.0, 2.917], [1.594, 2.761, 2.917], [3.188, 0.0, 2.917], [4.783, 2.761, 2.917], [0.005, -0.004, 4.873], [1.595, 2.758, 4.875], [3.18, -0.001, 4.872], [4.784, 2.769, 4.867], [4.78, 0.924, 5.51], [6.375, 3.684, 5.5], [1.591, 0.915, 5.511], [3.193, 3.679, 5.499], [4.774, 0.922, 7.446], [6.43, 3.652, 7.46], [3.135, 3.64, 7.46], [1.578, 0.971, 7.481], [1.59, 2.758, 8.113], [3.172, 5.498, 8.072], [6.363, 5.513, 8.087], [4.79, 2.776, 8.103], [9.512, 5.485, 9.964], [3.192, 0.004, 9.979], [4.832, 2.796, 10.0], [4.779, 0.932, 10.633], [1.512, 0.787, 10.744], [3.361, 3.734, 10.951], [6.279, 3.798, 10.982], [1.67, 2.695, 11.552], [4.826, 4.817, 12.392], [4.701, 1.262, 12.699], [2.698, 1.174, 13.13], [8.944, 4.934, 14.31], [5.758, 3.093, 14.382], [0.97, 1.301, 14.473], [3.277, 2.707, 14.574], [6.52, 5.356, 14.616], [5.232, 1.276, 16.415], [7.611, 3.561, 16.446], [4.403, 4.493, 16.421], [2.538, 1.279, 16.497], [5.739, 3.118, 18.425], [8.923, 4.97, 18.426], [3.345, 2.659, 18.409], [6.536, 5.428, 18.403], [0.952, 1.288, 18.434], [5.16, 1.281, 20.419], [7.602, 3.554, 20.425], [4.456, 4.541, 20.36], [2.549, 1.283, 20.327]]}}], "notes_on_the_results": {"notes": ["in cell 1 one or more of the contact's atoms have at least four N neighbours, as in their nitride, which the mixed layer's thickness can miss; the barrier is that of this reacted interface", "in cell 1 the two interfaces together hold much more N than the semiconductor's formula gives, as the search could add and remove atoms; a real contact with less N to draw on could have another barrier", "in its cell the two crystals have mixed, so the interface isn't abrupt: the barrier there is that of the mixed layer found, and not of the contact's own crystal and face, and the interface energy includes the heat of that reaction, as far as this thin cell and short search let it go", "the search could add or remove atoms at the chemical potentials given, as if from a reservoir, and the interface energy includes what that gained; had the two crystals been their only source, with pure elements left over, the same cells would give 1.33 J/m², or less if those elements reacted in turn"]}, "run_times": ["structure search with the learned potential PET-MAD (96 atoms): 506 s on 16 vCPUs (AMD EPYC).", "r²SCAN relaxation in our DFT code (96 atoms): 67 s on 16 vCPUs (Intel Xeon).", "r²SCAN single point in our DFT code (96 atoms): 1,215 s on 16 vCPUs (Intel Xeon)."]}